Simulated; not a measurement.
{"formula": "SrPd2Al3", "space_group": "Cmcm", "property": "plasma frequency and Fermi velocity", "method": {"name": "r²SCAN", "program": "The DFT code and BoltzTraP2 26.3.1", "known_error": "In our tests on 28 metals, its plasma frequencies missed the measured ones by 13% in the median and were mostly too high, most of all in the magnets Fe and FeSn, at 1.7 and 2.6 times the measured."}, "notes": ["BoltzTraP2 interpolated the bands from 1053 irreducible k-points. The sums over the Fermi surface are at 300 K, without spin–orbit coupling. The plasma frequency is Drude's, unscreened. All electrons are taken to have one mean free path λ, which isn't calculated. Correlations that make electrons heavier are left out."], "structure": {"cell": {"a": 10.482, "b": 8.102, "c": 5.494}, "sites": [["Sr", "4c", 0, 0.156, 0.25], ["Pd", "8e", 0.2975, 0, 0], ["Al", "4c", 0, 0.5647, 0.25], ["Al", "8g", 0.1946, 0.7766, 0.25]], "relaxed_in": "r²SCAN", "starting_structure": "a calculated one from the Alexandria database"}, "values": {"plasma_frequency_eV": 3.89, "rms_fermi_velocity_1e5_m_per_s": 5.17, "resistivity_times_mean_free_path_1e-16_ohm_m2": 18.6, "lowest_plasma_frequency_eV": 3.84, "highest_plasma_frequency_eV": 3.95, "resistivity_times_mean_free_path_along_best_axis_1e-16_ohm_m2": 16.4, "resistivity_times_mean_free_path_along_worst_axis_1e-16_ohm_m2": 22.5}, "ground_state": {"method": "r²SCAN", "program": "dft", "energy_above_hull_meV_per_atom": 6, "magnetic_order": "none"}, "notes_on_the_results": {"notes": ["The plasma frequency is 3.95 eV along b, 3.87 along a and 3.84 along c, with a root mean square of 3.89. On their own k-mesh, these sums have 0.42 states per eV and atom at the Fermi level.", "The resistivity times λ is 16.4 × 10⁻¹⁶ Ω m² along c, 18.0 along b and 22.5 along a, with a harmonic mean of 18.6."]}, "run_times": {"this_property": ["r²SCAN single point with band energies, 7 runs (12 atoms, 192 k-points): from 8 s (bands at 58 k-points) to 28 s (bands at 1,053 k-points) on 16 vCPUs (AMD EPYC), summing to 2.1 min.", "BoltzTraP2, band interpolation and Boltzmann transport, 4 runs (12 atoms, 6 bands): from 4 s (58 irreducible k-points) to 6 s (1,053 irreducible k-points) on 4 vCPUs (AMD EPYC), summing to 18 s.", "Together these used 35 vCPU-minutes."]}}